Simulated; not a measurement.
{"formula": "Ca2ZrTiSi2O10", "space_group": "P-1", "property": "Bader charges", "method": {"name": "r²SCAN, with Bader's analysis of the density", "program": "our DFT code", "known_error": "In our tests on over 100 crystals, our DFT code's and VASP's mean charges of an element differed by 0.01 e in the median, and by about 0.3 e at most, in perchlorates, where our DFT code's match a calculation with all the electrons."}, "notes": ["Sites are numbered by element in the order of the structure's list, and are given only where an element's atoms differ by 0.05 e or more.", "A Bader charge is not an oxidation state: in a salt it's usually smaller, and in an alloy it also counts how the atoms share the space.", "Our own script averages the atoms' charges, and gives any maximum of the density on a bond between two like atoms of a non-metal or metalloid to those atoms.", "The remaining notes are on the crystal's structure and ground state.", "In a wide-gap oxide of Ti, V, Nb, Ta, Mo or W, the gap in r²SCAN is typically 0 to 15% below the measured edge of absorption, by our tests."], "structure": {"cell": {"a": 5.415, "b": 5.583, "c": 7.252, "alpha": 104.26, "beta": 102.65, "gamma": 106.41}, "sites": [["Ca", "2i", 0.3373, 0.6684, 0.7041], ["Zr", "1a", 0, 0, 0], ["Ti", "1b", 0, 0, 0.5], ["Si", "2i", 0.323, 0.6858, 0.2556], ["O", "2i", 0.0876, 0.9294, 0.7379], ["O", "2i", 0.0943, 0.6815, 0.3733], ["O", "2i", 0.2724, 0.3915, 0.1113], ["O", "2i", 0.323, 0.8888, 0.1289], ["O", "2i", 0.3894, 0.2396, 0.5691]], "relaxed_in": "r²SCAN", "starting_structure": "a calculated one from the Materials Project"}, "values": {"mean_charges_e": {"Ca": 1.64, "Zr": 2.74, "Ti": 2.39, "Si": 3.31, "O": -1.5}, "charges_of_unlike_sites_e": {"O1": -1.27, "O2": -1.55, "O3": -1.57, "O4": -1.58, "O5": -1.55}, "mean_basin_volumes_Å3": {"Ca": 12.1, "Zr": 9.8, "Ti": 6.8, "Si": 2.8, "O": 14.7}}, "ground_state": {"method": "r²SCAN", "program": "our DFT code", "energy_above_hull_meV_per_atom": 10, "magnetic_order": "none"}, "run_times": {"this_property": ["Our DFT code, r²SCAN single point with Bader charges (16 atoms, 245 k-points): 11 s on 16 vCPUs (AMD EPYC)."]}}